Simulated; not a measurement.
{"formula": "HfZr3", "space_group": "Pmmn", "property": "Bader charges", "method": {"name": "r²SCAN, with Bader's analysis of the density", "program": "our DFT code", "known_error": "In our tests on over 100 crystals, our DFT code's and VASP's mean charges of an element differed by 0.01 e in the median, and by about 0.3 e at most, in perchlorates, where our DFT code's match a calculation with all the electrons."}, "notes": ["A Bader charge is not an oxidation state: in a salt it's usually smaller, and in an alloy it also counts how the atoms share the space.", "Our own script averages the atoms' charges, and gives any maximum of the density on a bond between two like atoms of a non-metal or metalloid to those atoms.", "Electrons between the atoms, as in an electride, count as an atom's unless the density has a maximum there.", "The values leave out spin–orbit coupling."], "values": {"mean_charges_e": {"Hf": -0.71, "Zr": 0.24}, "mean_basin_volumes_Å3": {"Hf": 27.5, "Zr": 21.8}}, "structure": {"origin_choice": 2, "cell": {"a": 5.12, "b": 6.47, "c": 5.604}, "sites": [["Hf", "2a", 0.25, 0.25, 0.1695], ["Zr", "2b", 0.25, 0.75, 0.1622], ["Zr", "4e", 0.25, -0.0002, 0.6673]], "relaxed_in": "r²SCAN", "starting_structure": "a calculated one from the Open Quantum Materials Database"}, "ground_state": {"method": "r²SCAN", "program": "our DFT code", "energy_above_hull_meV_per_atom": 33, "magnetic_order": "none"}, "run_times": {"this_property": ["Our DFT code, r²SCAN single point with Bader charges (8 atoms, 490 k-points): 75 s on 4 vCPUs (Intel Xeon)."]}}